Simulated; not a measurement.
{"formula": "CaFePN", "space_group": "P4/nmm", "property": "band gap", "method": {"name": "HSE06, without phonons or spin–orbit coupling", "program": "dft", "known_error": "In our tests HSE06 left no gap in two magnets that are measured to have one of about 1 eV or more."}, "notes": ["The calculation keeps the crystal's symmetry, so it could miss a gap that needs orbitals or charges to order, or atoms to pair.", "The remaining notes are on the crystal's structure and ground state.", "In square sheets of Fe in tetrahedra, r²SCAN gives moments that are too large, and often a gap. Real crystals with such sheets are mostly metals, with smaller moments or, as in FeSe and LiFeAs, no magnetic order.", "r²SCAN can give a metal moments that are too large, or that the real one lacks, and can choose the wrong order."], "caution": "Some of these results are doubtful; see the notes after them.", "structure": {"origin_choice": 2, "cell": {"a": 3.599, "c": 8.303}, "sites": [["Ca", "2c", 0.25, 0.25, 0.3544], ["Fe", "2a", 0.75, 0.25, 0], ["P", "2c", 0.25, 0.25, 0.8393], ["N", "2c", 0.25, 0.25, 0.6414]], "relaxed_in": "r²SCAN", "starting_structure": "a guess, made by putting other elements into another crystal's structure, and relaxing or resizing it with learned potentials"}, "values": {"band_gap_eV": 0.0}, "ground_state": {"method": "r²SCAN", "program": "dft", "energy_above_hull_meV_per_atom": 0, "band_gap_eV": 0.0, "magnetic_order": "ferromagnetic", "kind_of_order_is_decided_in_this_method": false}, "notes_on_the_results": {"notes": ["It isn't counted as a half-metal in HSE06: the minority spin has a gap of 0.22 eV, but the Fermi level lies at or beyond its upper edge.", "The moments change markedly in HSE06: one on Fe is 2.35 μB, against 1.55 μB in r²SCAN.", "The remaining notes are on the crystal's structure and ground state.", "The magnetic order is undecided, since the lowest states are too close to rank with confidence."]}, "run_times": {"this_property": ["HSE06 single point with band energies, 2 runs (8 atoms, 128 k-points, bands at 7 k-points, spin-polarised): 29 to 32 s each on 16 vCPUs (AMD EPYC).", "PBEsol+U single point, 4 runs (8 atoms, 32 k-points, spin-polarised): 5 to 7 s each on 4 vCPUs (AMD EPYC), summing to 23 s.", "PBEsol+U search for the lowest filling of the orbitals (8 atoms, 32 k-points, spin-polarised, light settings): 4 s on 4 vCPUs (AMD EPYC).", "Together these used 18 vCPU-minutes."]}}